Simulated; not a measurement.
{"formula": "Ag2ZnSnS4", "space_group": "I-42m", "property": "point defect", "of": {"defect": "Zn on Sn's site"}, "method": {"name": "HSE06 supercell at one k-point, with the atoms held where r²SCAN left them after a search in PBEsol, and corrected for its size", "program": "VASP 6.6.1, with our DFT code for the band gap and the permittivities, and pydefect 0.10.1 for the correction", "known_error": "This sort of defect wasn't checked systematically, but donors' levels deeper than 0.1 eV were 0.3 eV from measured ones on average, and anion vacancies' 0.5 eV."}, "notes": ["Charges from +4 to −2 were calculated, in a supercell of 48 atoms whose images lie 10.6 Å apart. There, at one mean-value k-point, away from Γ, VASP relaxed 21 defect structures with PBEsol, and then, with r²SCAN, the best at each charge that the defect held. A relaxation stops, often at its first step in the second functional, once it is predicted to gain under 4 meV more in the first or 8 meV in the second, and that gain is counted. One that runs out of steps may have up to 50 meV left. The size correction (after Kumagai and Oba) uses a static permittivity of 8.8 to 10.3 by axis.", "Only the nearest neighbours are listed, so longer bonds may be left out.", "The remaining notes are on the crystal's structure and ground state.", "A real form can lie above another if it is made at high pressure or temperature. DFT can also misrank two forms, as r²SCAN puts rutile above anatase, and hcp Co above bcc.", "r²SCAN puts Cu's and Ag's filled d levels too high, so such a compound's gap is typically 0.6 to 1.1 eV too narrow, and can close."], "caution": "Some of these results are doubtful; see the notes after them.", "values": {"host_band_gap_eV": 1.34, "stable_charges": [0, -1, -2], "further_charges_may_be_stable": true, "transition_levels": [{"charges": "0/-1", "above_valence_band_eV": 0.25, "below_conduction_band_eV": 1.09}, {"charges": "-1/-2", "above_valence_band_eV": 0.75, "below_conduction_band_eV": 0.59}]}, "structure": {"cell": {"a": 5.482, "c": 12.202}, "sites": [["Ag", "4d", 0, 0.5, 0.25], ["Zn", "2a", 0, 0, 0], ["Sn", "2b", 0, 0, 0.5], ["S", "8i", 0.2442, 0.2442, 0.1145]], "relaxed_in": "r²SCAN", "starting_structure": "a calculated one from the Materials Project"}, "ground_state": {"method": "r²SCAN", "program": "our DFT code", "energy_above_hull_meV_per_atom": 20, "magnetic_order": "none"}, "notes_on_the_results": {"notes": ["VASP then ran HSE06 on four of the defect's structures and on the perfect cell, with the atoms held. Those are the states that were stable in r²SCAN or might become so, and the hybrid hasn't tested any other charge. The valence-band top is the perfect cell's highest level, moved by r²SCAN's step from its k-point to the true top, and the gap of 1.3 eV is HSE06's by our DFT code. These values leave out spin–orbit coupling, which narrows the ground state's gap by 0.02 eV.", "A charge of +1 isn't counted, since its last carriers may belong to the host, and stay near the defect only in so small a cell. But it may be a real state of the defect.", "As the Fermi level rises through the gap, the defect's charge seems to go from +1 to 0, then −1, then −2. (+1/0) isn't settled, and came out 0.18 eV above the valence-band top and 1.16 eV below the conduction-band bottom. (0/−1) lies 0.25 eV above the valence-band top and 1.09 eV below the conduction-band bottom. (−1/−2) lies 0.75 eV above the valence-band top and 0.59 eV below the conduction-band bottom.", "Counting from the valence-band top, the study from r²SCAN's energies, in the same gap, has (0/−1) at 0.58 eV; (−1/−2) at 1.04 eV.", "At a charge of −2, it has 4 S at 2.34 Å, where Sn had 4 S at 2.43 Å. At a charge of −1, with one unpaired electron and 38% of the atoms' spin on four S, it has 4 S at 2.34 Å, where Sn had 4 S at 2.43 Å. At a charge of 0, it has 4 S at 2.32 to 2.35 Å, where Sn had 4 S at 2.43 Å. At a charge of +1, with one unpaired electron and 44% of the atoms' spin on six S, it has 4 S at 2.33 Å, where Sn had 4 S at 2.43 Å.", "The remaining notes are on the crystal's structure and ground state.", "The crystal lies 20 meV per atom above another structure of this formula, one from Alexandria in space group I-4."]}, "run_times": {"this_property": ["Our DFT code, HSE06 single point with band energies (8 atoms, 75 k-points, bands at 1 k-point): 33 s on 16 vCPUs (AMD EPYC).", "Our DFT code, r²SCAN single point with band energies (8 atoms, 147 k-points, bands at 4 k-points): 6 s on 4 vCPUs (AMD EPYC).", "Our DFT code, r²SCAN DFPT Γ-point phonons, permittivity and Born charges with their ground state (8 atoms, 200 k-points, 600-point k-mesh for the density and further k-points of its own for the field's response): 5.3 min on 4 vCPUs (Intel Xeon 6975P-C).", "pydefect, finite-size charge corrections, 29 runs: 2 to 4 s each on 4 vCPUs (AMD EPYC), summing to 75 s.", "Its runs, timed or not, include those on the perfect crystal, and the semilocal search for the defect's structures."]}}